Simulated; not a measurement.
{"formula": "CaTaO2N", "space_group": "P2_1/c", "property": "electric field gradients and quadrupole couplings", "method": {"name": "r²SCAN", "program": "dft", "known_error": "In our tests on 74 crystals, 83 quadrupole couplings of various elements lay typically 10% from the measured ones, and within 25% four times in five, though small ones can be far off."}, "notes": ["The gradients are for atoms at rest. Vzz is the tensor's principal value of largest size. A coupling is the size of eQVzz/h, for the isotope's tabulated quadrupole moment Q (Stone, IAEA, INDC(NDS)-0833, 2021). A site's number counts its element's sites in the structure's order.", "Spin–orbit coupling is left out, which can move the gradients at and beside Ta. In our tests it moved some heavy elements' by next to nothing, and Bi's in Bi₂Se₃ by over half.", "The remaining notes are on the crystal's structure and ground state.", "The gap in r²SCAN is typically 20 to 30% too narrow, by our tests."], "caution": "Some of these results are doubtful; see the notes after them.", "structure": {"cell": {"a": 5.529, "b": 5.638, "c": 9.563, "beta": 125.09}, "sites": [["Ca", "4e", 0.2336, 0.0406, 0.7465], ["Ta", "2a", 0, 0, 0], ["Ta", "2d", 0.5, 0, 0.5], ["O", "4e", 0.236, 0.7146, 0.4501], ["O", "4e", 0.34, 0.0224, 0.2503], ["N", "4e", 0.1708, 0.2159, 0.4559]], "relaxed_in": "r²SCAN", "starting_structure": "a calculated one from the Alexandria database"}, "values": {"sites": {"Ca": {"Vzz_1e21_V_per_m2": 1.59, "asymmetry": 0.88, "isotope": "43Ca", "quadrupole_coupling_size_MHz": 1.57, "highest_NQR_line_MHz": 0.308}, "Ta1": {"Vzz_1e21_V_per_m2": -42.2, "asymmetry": 0.16, "isotope": "181Ta", "quadrupole_coupling_size_MHz": 3235, "highest_NQR_line_MHz": 691}, "Ta2": {"Vzz_1e21_V_per_m2": -42.8, "asymmetry": 0.16, "isotope": "181Ta", "quadrupole_coupling_size_MHz": 3284, "highest_NQR_line_MHz": 702}, "O1": {"Vzz_1e21_V_per_m2": -2.84, "asymmetry": 0.63, "isotope": "17O", "quadrupole_coupling_size_MHz": 1.76, "highest_NQR_line_MHz": 0.495}, "O2": {"Vzz_1e21_V_per_m2": 2.21, "asymmetry": 0.44, "isotope": "17O", "quadrupole_coupling_size_MHz": 1.37, "highest_NQR_line_MHz": 0.397}, "N": {"Vzz_1e21_V_per_m2": -3.2, "asymmetry": 0.41, "Vzz_axis": "at 12° to its shortest bond (to Ta)", "isotope": "14N", "quadrupole_coupling_size_MHz": 1.58, "highest_NQR_line_MHz": 1.35}}}, "ground_state": {"method": "r²SCAN", "program": "dft", "energy_above_hull_meV_per_atom": 51, "magnetic_order": "none"}, "notes_on_the_results": {"notes": ["By Löwdin's projections, N's p orbital along the axis of Vzz holds 1.50 electrons, and the two across it 1.40 each on average. These counts move charge from anions to cations, so they compare only between sites with like neighbours, and to about 0.03 electron. In our tests an imbalance of under 0.2 electron followed the gradient poorly.", "Where the asymmetry is near 1, Vzz's sign and axis say little.", "The remaining notes are on the crystal's structure and ground state.", "Another structure of this formula, one from the Materials Project in space group Pmc2_1, lies 50 meV per atom below the crystal."]}, "run_times": {"this_property": ["r²SCAN single point with electric field gradients (20 atoms, 150 k-points): 10 s on 16 vCPUs (Intel Xeon).", "r²SCAN single point (20 atoms, 150 k-points): 12 s on 16 vCPUs (AMD EPYC).", "Together these used 5.9 vCPU-minutes."]}}